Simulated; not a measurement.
{"formula": "BaBiF6", "space_group": "P4_2/mcm", "property": "Bader charges", "method": {"name": "r²SCAN, with Bader's analysis of the density", "program": "our DFT code", "known_error": "In our tests on over 100 crystals, our DFT code's and VASP's mean charges of an element differed by 0.01 e in the median, and by about 0.3 e at most, in perchlorates, where our DFT code's match a calculation with all the electrons."}, "notes": ["A Bader charge is not an oxidation state: in a salt it's usually smaller, and in an alloy it also counts how the atoms share the space.", "Our own script averages the atoms' charges, and gives any maximum of the density on a bond between two like atoms of a non-metal or metalloid to those atoms.", "The values leave out spin–orbit coupling.", "The remaining notes are on the crystal's structure and ground state.", "r²SCAN can choose the wrong magnetic order, or give one to a crystal that really has none."], "caution": "The crystal's structure or ground state is in some doubt; see the notes after the results.", "structure": {"cell": {"a": 5.584, "c": 9.257}, "sites": [["Ba", "2b", 0, 0, 0.25], ["Bi", "2c", 0.5, 0.5, 0], ["F", "4i", 0.2241, 0.2241, 0], ["F", "8o", 0.3021, 0.3021, 0.3449]], "relaxed_in": "r²SCAN", "starting_structure": "a calculated one from the Open Quantum Materials Database"}, "values": {"mean_charges_e": {"Ba": 1.77, "Bi": 2.58, "F": -0.73}, "mean_basin_volumes_Å3": {"Ba": 25.2, "Bi": 14.6, "F": 17.2}}, "ground_state": {"method": "r²SCAN", "program": "our DFT code", "energy_above_hull_meV_per_atom": 105, "magnetic_order": "ferromagnetic", "kind_of_order_is_decided_in_this_method": false}, "notes_on_the_results": {"notes": ["The remaining notes are on the crystal's structure and ground state.", "Learned potentials relaxed some other structures of this formula and put them higher, and DFT didn't calculate them, so one may still be lower.", "The magnetic order is undecided, since no order with opposed spins was tried.", "In r²SCAN, a gap as narrow as this crystal's is often half the real one, or less.", "By the formula's charges, its Bi has a partly filled s shell, so in the real crystal those ions may split into two valences, and have no moments. In our tests the lowest forms of BaBiO₃, SrBiO₃ and BiO₂ had two Bi sites and no moments."]}, "run_times": {"this_property": ["Our DFT code, r²SCAN single point with Bader charges (16 atoms, 128 k-points, spin-polarised): 50 s on 4 vCPUs (AMD EPYC)."]}}